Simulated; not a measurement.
{"formula": "La2NiBi", "space_group": "Pnma", "property": "vacancy", "of": {"defect": "Ni vacancy", "charge": 0}, "method": {"name": "r²SCAN+rVV10 supercell, relaxed in a fixed cell", "program": "dft", "known_error": "In 25 pure metals the vacancy's energy was 0.3 eV from the measured one on average and up to 1.1 eV off; no alloy or metallic compound was checked, and of magnetic compounds only two oxides, whose O vacancies were 0.3 and 0.9 eV too high."}, "notes": ["It is in an antiferromagnetic supercell of 48 atoms that repeats every 9.6 Å.", "In the compound the chemical potential of Ni is at most its element's, and wherever it is lower, the vacancy costs less by as much.", "The values leave out spin–orbit coupling."], "caution": "The crystal's structure or ground state is in some doubt; see the notes after the results.", "structure": {"cell": {"a": 8.366, "b": 4.616, "c": 11.891}, "sites": [["La", "4c", 0.0392, 0.25, 0.1973], ["La", "4c", 0.2757, 0.25, 0.9494], ["Ni", "4c", 0.4445, 0.25, 0.5168], ["Bi", "4c", 0.1674, 0.25, 0.6565]], "relaxed_in": "r²SCAN+rVV10", "starting_structure": "a calculated one from the Open Quantum Materials Database"}, "values": {"formation_energy_with_its_atom_put_in_its_element_eV": 1.0, "the_same_with_no_atom_moved_eV": 1.06, "element_as": "ferromagnetic fcc Ni (space group Fm-3m)", "change_of_net_moment_muB": 0.1}, "ground_state": {"method": "r²SCAN+rVV10", "program": "dft", "energy_above_hull_meV_per_atom": 0, "magnetic_order": "antiferromagnetic"}, "notes_on_the_results": {"notes": ["Relaxing moves the nearest atoms: 2 Ni by 0.03 Å outwards; 2 La by 0.07 Å inwards on average; 1 Bi by 0.02 Å outwards.", "A learned potential (PET-OMat) gave DFT its first guess, and found no other low minimum by pushing the atoms around this vacancy.", "The remaining notes are on the crystal's structure and ground state.", "Only some starts reach its moments, and DFT often gives such a metal moments that the real one lacks, so this one's may not be real."]}, "run_times": {"this_property": ["The learned potential PET-OMat, relaxations of a supercell with a vacancy (47 atoms, 1 defect position): 23 s on 16 vCPUs (Intel Xeon).", "r²SCAN+rVV10 relaxation in a fixed cell, 2 runs (12 k-points, spin-polarised, 4 steps): 2.4 min (48 atoms) and 3.0 min (47 atoms) on 16 vCPUs (AMD EPYC).", "r²SCAN+rVV10 single point, 2 runs (spin-polarised): 2.1 min (47 atoms, 12 k-points) and 5.5 min (16 atoms, 360 k-points) on 16 vCPUs (AMD EPYC).", "r²SCAN+rVV10 single point (16 atoms, 36 k-points, spin-polarised): 77 s on 4 vCPUs (AMD EPYC).", "r²SCAN+rVV10 single point (47 atoms, 120 k-points, spin-polarised): 24 min on 32 vCPUs (Intel Xeon).", "Together these used 16 vCPU-hours.", "Its runs, timed or not, include those on the perfect crystal, but not any shared ones behind its element's energy."]}}